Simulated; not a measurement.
{"material": "amorphous Hf₄₈Nb₃₁Zr₂₁ oxide", "family": "optical oxide films and glasses", "design": {"base": "Hf", "second": "Zr", "second_percent": 21, "third": "Nb", "third_percent": 31, "fourth": null, "fourth_percent": 0}, "nominal_atomic_percent": {"Hf": 15.21, "Nb": 9.83, "O": 68.3, "Zr": 6.66}, "method": "The learned potential PET-MAD-S 1.6 cooled 6 melts of about 101 atoms (starting temperature 4200 to 4400 K) at 92 to 97 K/ps, with its pressure corrected to DFT's, to 45% of their starting temperature, and then to 300 K in a few ps. r²SCAN+rVV10 then relaxed each glass's atoms and volume at 0 K. Springs kept the hot anions from pairing. So fast a quench leaves more disorder than a real glass has, and the composition may really crystallise or unmix. VASP then calculated the cells in r²SCAN+rVV10 at one k-point, without spin. A cell counts as relaxed if no force is over 0.15 eV/Å. A learned potential proposes how the ions follow a strain or a field, and directions in which it slides are pinned. That can leave one cell's modulus a fifth too high. The moduli are Voigt's averages, an upper bound. Neighbours are counted within 1.32 times the cation's usual distance to its three nearest anions, and their means are over the cations. The mean bond length averages each kind of bond's median. The formation energy is from the elements' crystals and molecules, whose runs had their own cutoff and k-meshes, with no correction. The electrons' responses are plain r²SCAN's. The spectrum is of independent electrons on a finer mesh, with the empty bands raised by HSE06's shift. Tauc's line is fitted where α is 30,000 to 200,000 per cm, and no gap is given where it ends well below the cells' lowest transitions. The index is at 633 nm, from ε∞ in a finite field, with that spectrum's dispersion.", "check_against_measurements": {"summary": "Against measurements on dense films and bulk glasses of oxides and oxynitrides, this method's mean error, and its root-mean-square error in a change, were: density 1% low and 5% (45 cases); Young's modulus 18% low and 21% (29 cases); index 1% high and 3% (34 cases); dielectric constant κ 3% low and 37% (76 cases); Tauc gap 13% low and 23% (31 cases, and 1 with no value). Over amorphous materials of all sorts, they were 1% high and 2% for 50 bond lengths, and 1% high and 13% for 53 coordination numbers. No formation energy or thermal conductivity was compared.", "properties": {"density": {"bar": "met", "least_change_taken_as_resolved": "12%"}, "Young's modulus": {"bar": "missed, with an error in a change of 21% (23% among films), against a bar of 11% and 64% for predicting no change", "least_change_taken_as_resolved": "26%"}, "refractive index": {"bar": "missed, with an error in a change of 4.1% among films, against a bar of 3.5% and 19% for predicting no change", "least_change_taken_as_resolved": "7%"}, "dielectric constant κ": {"bar": "missed, with an error in a change of 37% (45% among films), against a bar of 15% and 90% for predicting no change", "least_change_taken_as_resolved": "57%"}, "Tauc gap": {"bar": "missed, with an error in a change of 23%, against a bar of 9% and 39% for predicting no change", "least_change_taken_as_resolved": "26%"}, "mean bond length": {"bar": "missed, with an error in a change of 2.7% among films, against a bar of 2% and 22% for predicting no change", "least_change_taken_as_resolved": "4%"}, "mean coordination number": {"bar": "missed, with an error in a change of 13% (15% among films), against a bar of 10% and 69% for predicting no change", "least_change_taken_as_resolved": "17%"}}}, "density_g_per_cm3": {"mean": 6.872, "standard_error": 0.088, "cells": 6}, "youngs_modulus_gpa": {"mean": 123.206, "standard_error": 5.726, "cells": 6}, "refractive_index": {"mean": 2.143, "standard_error": 0.015, "cells": 4}, "static_dielectric_constant": {"mean": 20.111, "standard_error": 1.127, "cells": 4}, "tauc_gap_ev": {"mean": 4.442, "standard_error": 0.016, "cells": 4}, "mean_coordination": {"mean": 6.24, "standard_error": 0.042, "cells": 6}, "mean_bond_length_angstrom": {"mean": 2.075, "standard_error": 0.002, "cells": 6}, "formation_energy_ev_per_atom": {"mean": -3.406, "standard_error": 0.007, "cells": 6}, "reuss_lower_bound_on_youngs_modulus_gpa": 110.941, "neighbours": {"Hf": {"O": {"number": 6.413, "median_distance_angstrom": 2.108}}, "Nb": {"O": {"number": 5.8, "median_distance_angstrom": 1.972}}, "O": {"Hf": {"number": 1.425, "median_distance_angstrom": 2.108}, "Nb": {"number": 0.841, "median_distance_angstrom": 1.972}, "Zr": {"number": 0.628, "median_distance_angstrom": 2.138}}, "Zr": {"O": {"number": 6.5, "median_distance_angstrom": 2.138}}}, "spectrum": {"note": "Near and below the gap it includes the defect states that so fast a quench leaves.", "photon_energy_ev": [3.4, 3.9, 4.4, 4.9, 5.4, 5.9, 6.4, 6.9, 7.4], "epsilon_2": [0.0, 0.0, 0.032, 0.388, 1.435, 2.771, 3.792, 4.427, 4.912]}, "notes_on_the_results": {"remarks": ["HSE06's highest filled and lowest empty levels at Γ, which may be a defect's, lie 4.33, 4.32, 4.25, 4.36 eV apart in the cells. It puts the six levels on each side of the gap 1.10 eV further apart, on average, than r²SCAN does.", "Tauc's line is fitted to the cells' mean r²SCAN spectrum of independent electrons, raised by that much, where α is 30,000 to 200,000 cm⁻¹. α first reaches 10,000 cm⁻¹ at 4.60 eV and 100,000 cm⁻¹ at 5.25 eV.", "The cells' own indices are 2.108, 2.176, 2.159, 2.129, and those cells' mean density is 6.831 g/cm³."]}, "run_times": ["melt and quench on the learned potential PET-MAD-S 1.6 (with VASP's single points, to correct its pressure), 6 runs (98 to 104 atoms): 4,471 to 5,187 s each on 4 vCPUs (Intel Xeon).", "r²SCAN+rVV10 relaxation in VASP, 6 runs (98 to 104 atoms): 313 to 1,736 s each on 16 vCPUs (AMD EPYC, Intel Xeon).", "r²SCAN response to a field in VASP, 4 runs (98 to 104 atoms): 1,370 to 3,423 s each on 16 vCPUs (AMD EPYC, Intel Xeon).", "r²SCAN+rVV10 force constants in VASP, 4 runs (98 to 104 atoms): 795 to 1,154 s each on 16 vCPUs (AMD EPYC).", "r²SCAN+rVV10 elastic constants in VASP, 6 runs (98 to 104 atoms): 906 to 1,462 s each on 16 vCPUs (AMD EPYC, Intel Xeon).", "HSE06 levels in VASP, 4 runs (98 to 104 atoms): 225 to 342 s each on 16 vCPUs (AMD EPYC, Intel Xeon).", "r²SCAN optical spectrum in VASP, 4 runs (98 to 104 atoms): 701 to 818 s each on 16 vCPUs (AMD EPYC, Intel Xeon)."]}